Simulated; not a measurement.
{"subject": "Segregation of S in place of Al to the coincidence interface of NiAl(110) with Ru(0001)", "series": ["Guests in place of Al at the coincidence interface of NiAl(110) with Ru(0001), in which the guest changes", "S in place of Al at the interfaces of NiAl (CsCl type), in which the other material or the faces that meet changes"], "method": "Plane-wave PAW r²SCAN, at a cutoff of 480 eV, with no spin–orbit coupling, zero-point energy or entropy. The periodic cell has 172 sites and one guest for every 0.93 nm² of the interface, 8.1 Å from its images. Its size is fixed, and its second interface, whose atoms are held, is 14.3 Å away across the NiAl. The learned potential PET-MAD proposed forms at the interface from 61 starts. r²SCAN relaxed 9 of those forms, mostly the likeliest to be lowest. The perfect crystal, in a cell of 128 sites, was searched likewise. Throughout, the perfect crystal included, the guest replaces one Al atom. It may prefer another sort of site, which isn't compared here. A guest beside a vacancy wasn't tried, and a large one may lie lower there. Nor was it tried on the sites of the Ru or inside that, where it may lie lower. Relaxations ran to 0.015 eV/Å, looser than the program's default, on 4 k-points with a Gaussian smearing of 0.25 eV. Each energy is a single point on 25 k-points, at a smearing of 0.15 eV, with a search for lower electronic states, extrapolated to no smearing. In those the program solves a few k-points and interpolates to the rest, which isn't its default, and the search's trials take a coarser mesh. The other cells' meshes are about as dense. The other methods are such single points on r²SCAN's lowest structures, scaled to their own volume of NiAl: PBEsol (360 eV, lengths × 0.9993) and RPBE (360 eV, lengths × 1.0186). Neighbours are an element's atoms up to 1.25 times as far as its nearest. A segregation energy is a form's energy less that of the guest's lowest form in the perfect crystal, so a negative one means that the interface binds it. Whether the guest would dissolve or precipitate isn't tested.", "known_errors": "In our tests on 6 cases at interfaces, twice the area moved the lowest segregation energy by 0.04 eV on average (8% of the mean size, and at most 0.11 eV), and the change in the work of separation by 0.07 eV on average (8% of the mean size, and at most 0.18 eV). Harder searches on other potentials found a form over 0.05 eV lower, in the bulk or at the interface, in none of 20 random cases, and on the faces in 4 of 20. None of those tests had a compound wire or SiO2. ", "lab_check": "Too few measurements could be compared to pass or fail our segregation energies at interfaces. Against the only one, a loosely measured enthalpy at Al's interface with Al₂O₃, r²SCAN bound the guest too weakly, by 57% of the measured size.", "clean_interface": {"method": "r²SCAN", "surface_cells_of_wire_and_partner": [8, 15], "angle_between_their_shortest_lattice_vectors_deg": 30.0, "wire_strain_percent": 0, "partner_principal_strains_percent": [-0.2, -2.2], "wire_thickness_A": 14.3, "partner_thickness_A": 8.7, "wire_atoms_in_a_full_layer": 16, "wire_atoms_added_at_the_interface": 0, "wires_outer_layers": [{"atoms": 16, "spacing_from_the_partners_first_layer_A": 2.24}], "pairs_across_the_interface": {"Al-Ru": {"shortest_A": 2.43, "within_3.2_A": {"pairs_per_nm2": 25.9, "mean_A": 2.75}}, "Ni-Ru": {"shortest_A": 2.44, "within_3.24_A": {"pairs_per_nm2": 24.8, "mean_A": 2.77}}}, "work_of_separation_J_m2": 3.7, "work_of_parting_one_layer_within_the_wire_J_m2": 3.58, "found_by": "learned potentials' searches over translations and the number of the wire's formula units, with the lowest forms relaxed in r²SCAN. The orientation and termination were chosen, and the interface was kept sharp."}, "in_the_perfect_crystal": [{"form": "in place of Al", "r²SCAN": {"site_without_the_guest": {"neighbours": "8 Ni at a mean 2.48 Å and 6 Al at a mean 2.86 Å", "Voronoi_volume_A3": 11.7}, "guest_to_neighbours_A": {"Ni": [2.27, 2.28, 2.42, 2.43, 2.45, 2.47, 2.7, 2.74], "Al": [2.77, 2.78, 2.91, 2.95, 3.06, 3.07]}, "guest_Voronoi_volume_A3": 11.6, "largest_move_of_the_host_A": 0.08, "guest_Bader_charge_e": -0.79}}], "at_the_interface": [{"form": "in place of Al, 1.1 Å from the plane", "such_places_per_nm2": 2.16, "r²SCAN": {"site_without_the_guest": {"neighbours": "3 Ru at a mean 2.75 Å, 6 Ni at a mean 2.50 Å and 4 Al at a mean 2.91 Å", "Voronoi_volume_A3": 12.6}, "guest_to_neighbours_A": {"Ni": [2.22, 2.25, 2.29, 2.33, 2.72], "Ru": [2.34, 2.83], "Al": [2.65, 2.97, 3.03, 3.25]}, "guest_Voronoi_volume_A3": 11.8, "largest_move_of_the_host_A": 0.23, "guest_Bader_charge_e": -0.74, "segregation_energy_eV": -0.99}}, {"form": "in place of Al, 1.1 Å from the plane (the roomiest site)", "such_places_per_nm2": 2.16, "r²SCAN": {"site_without_the_guest": {"neighbours": "6 Ni at a mean 2.49 Å, 3 Ru at a mean 2.74 Å and 4 Al at a mean 2.90 Å", "Voronoi_volume_A3": 12.6}, "guest_to_neighbours_A": {"Ni": [2.23, 2.26, 2.26, 2.31, 2.6], "Ru": [2.36, 2.92], "Al": [2.67, 2.93, 3.02, 3.18]}, "guest_Voronoi_volume_A3": 11.8, "largest_move_of_the_host_A": 0.25, "guest_Bader_charge_e": -0.75, "segregation_energy_eV": -0.97}}, {"form": "in place of Al, 0.6 Å from the plane", "such_places_per_nm2": 2.16, "r²SCAN": {"site_without_the_guest": {"neighbours": "6 Ni at a mean 2.49 Å, 3 Ru at a mean 2.75 Å and 4 Al at a mean 2.88 Å", "Voronoi_volume_A3": 12.5}, "guest_off_that_site_A": 0.87, "guest_to_neighbours_A": {"Ni": [2.14, 2.2], "Ru": [2.29, 2.3, 2.34], "Al": [2.86, 3.01, 3.1, 3.19]}, "guest_Voronoi_volume_A3": 12.8, "largest_move_of_the_host_A": 0.22, "guest_Bader_charge_e": -0.61, "segregation_energy_eV": -0.86}}, {"form": "in place of Al, 0.7 Å from the plane", "such_places_per_nm2": 2.16, "r²SCAN": {"site_without_the_guest": {"neighbours": "6 Ni at a mean 2.50 Å, 3 Ru at a mean 2.74 Å and 4 Al at a mean 2.88 Å", "Voronoi_volume_A3": 12.6}, "guest_off_that_site_A": 0.8, "guest_to_neighbours_A": {"Ni": [2.14, 2.29, 2.47, 2.56], "Ru": [2.3, 2.34, 2.64], "Al": [2.53, 3.15]}, "guest_Voronoi_volume_A3": 12.1, "largest_move_of_the_host_A": 0.39, "guest_Bader_charge_e": -0.77, "segregation_energy_eV": -0.84}}, {"form": "in place of Al, 3.2 Å from the plane", "such_places_per_nm2": 1.08, "r²SCAN": {"site_without_the_guest": {"neighbours": "8 Ni at a mean 2.45 Å and 6 Al at a mean 2.91 Å", "Voronoi_volume_A3": 11.5}, "guest_to_neighbours_A": {"Ni": [2.21, 2.23, 2.26, 2.31, 2.35, 2.53, 2.66, 2.73], "Al": [2.74, 2.91, 3.01, 3.05, 3.11, 3.16]}, "guest_Voronoi_volume_A3": 11.1, "largest_move_of_the_host_A": 0.17, "guest_Bader_charge_e": -0.78, "segregation_energy_eV": -0.45}}, {"form": "in place of Al, 3.2 Å from the plane (the tightest site)", "such_places_per_nm2": 1.08, "r²SCAN": {"site_without_the_guest": {"neighbours": "8 Ni at a mean 2.46 Å and 6 Al at a mean 2.92 Å", "Voronoi_volume_A3": 11.5}, "guest_to_neighbours_A": {"Ni": [2.22, 2.25, 2.26, 2.32, 2.39, 2.47, 2.61, 2.77], "Al": [2.75, 2.86, 3.03, 3.04, 3.09, 3.21]}, "guest_Voronoi_volume_A3": 11.1, "largest_move_of_the_host_A": 0.16, "guest_Bader_charge_e": -0.79, "segregation_energy_eV": -0.44}}], "lowest_form": {"segregation_energy_eV": {"r²SCAN": -0.99, "PBEsol": -0.83, "RPBE": -0.73}, "agreement": "The methods agree on the sign. In r²SCAN, PBEsol and RPBE the interface binds the guest. They span 0.26 eV, or 26% of the largest."}, "cohesion": {"method": "The cell is parted between its two materials by 13 Å of vacuum, with a dipole correction, and relaxed. The change in the work of separation is the guest's energy on the faces less that in its lowest form at the interface (Rice and Wang's measure), so a positive one strengthens it and a negative one embrittles it. This is ideal brittle parting, with no plasticity, and it matters only as far as the guest gathers there. r²SCAN relaxed 5 forms on the faces, all but one from the potential. The two materials stay joined at the cell's second interface.", "lab_check": "This sort missed its lab check, of the sign of a guest's effect on adhesion. With the guest in the lowest form that counted on either face, r²SCAN (in some cases r²SCAN+rVV10) had the right sign in 12 of 13 cases where it lowers a measured adhesion, and in 6 of 11 where it raises one (3 of 11 before we found values on oxides' faces unsound, and stopped counting them). With the guest kept on the wire's face those were 9 of 13 and 9 of 11. Most of the measurements are loose, and a bare face can be far more reactive than a real one.", "doubts": ["Some of these results are doubtful; see the notes after them."], "with_the_guest_on_the_face_of_the_wire": {"form": "1.4 Å beyond the outermost plane of the face of NiAl, with one Al site left empty 2.8 Å away", "r²SCAN": {"site_without_the_guest": {"neighbours": "6 Ni at a mean 2.51 Å and 4 Al at a mean 2.89 Å"}, "guest_off_that_site_A": 2.84, "guest_to_neighbours_A": {"Ni": [2.21, 2.21], "Al": [2.26]}, "largest_move_of_the_host_A": 0.16, "guest_Bader_charge_e": -1.02, "change_in_work_function_eV": 0.19, "segregation_energy_eV": -2.25}, "change_in_work_of_separation_eV_per_guest": {"r²SCAN": -1.26, "PBEsol": -0.85, "RPBE": -1.46}, "at_this_coverage": {"r²SCAN": {"J_m2": -0.22, "percent_of_the_clean_work": -5.9}}, "agreement": "The methods agree on the sign. In r²SCAN, PBEsol and RPBE it lowers the work of this parting, which isn't the easiest. They span 0.61 eV, or 42% of the largest."}, "with_the_guest_on_the_face_of_the_other_material": {"form": "1.7 Å beyond the outermost plane of the face of Ru, with one Al site left empty on the other face", "r²SCAN": {"site_without_the_guest": {"neighbours": "6 Ni at a mean 2.51 Å and 4 Al at a mean 2.89 Å"}, "guest_to_neighbours_A": {"Ru": [2.3, 2.3, 2.3]}, "largest_move_of_the_host_A": 0.11, "guest_Bader_charge_e": -0.49, "change_in_work_function_eV": 0.05, "segregation_energy_eV": -2.89}, "change_in_work_of_separation_eV_per_guest": {"r²SCAN": -1.9, "PBEsol": -1.59, "RPBE": -2.1}, "at_this_coverage": {"r²SCAN": {"J_m2": -0.33, "percent_of_the_clean_work": -8.9}}, "agreement": "The methods agree on the sign. In r²SCAN, PBEsol and RPBE it lowers the work of separation of the interface. They span 0.51 eV, or 24% of the largest."}, "notes_on_the_results": {"doubts": ["The clean NiAl parts more easily within itself, so this isn't where the joint would break, and its own atoms may also gain by staying on the other face."]}}, "structure": {"about": "The lowest form at the interface, relaxed in r²SCAN, in Å, from the guest outwards. The interface is normal to z.", "cell": [[0.0, 8.099, 0.0], [-11.454, -4.05, 0.0], [-1.27, 0.0, 22.998]], "atoms": "S 0.00 0.00 0.00; Ni 1.56 -1.58 0.05; Ni -1.64 -1.54 0.05; Ni 1.31 0.41 -1.83; Ni -1.41 0.40 -1.81; Ru 0.12 0.99 2.12; Al -0.06 -1.67 -2.06; Ni 1.15 2.46 -0.01; Ru 0.11 -1.74 2.22; Ni -1.36 2.57 -0.05; Al 2.90 0.62 0.11; Al -2.97 0.57 0.11; Ru -2.17 -0.39 2.32; Al -0.07 2.49 -2.09; Ru 2.42 -0.43 2.29; Al -0.07 -3.45 0.05; Al 2.79 -1.61 -2.06; Al -2.92 -1.59 -2.04; Ru -2.22 2.31 2.24; Al -0.07 0.40 -3.99; Ru 2.47 2.34 2.18; Al 2.77 2.43 -1.97; Ru 0.13 3.61 2.26; Al -2.90 2.44 -1.97; Ru -2.12 -3.05 2.29; Ni -1.51 -3.60 -1.98; Ni 4.10 -1.56 -0.08; Ru 0.87 -0.36 4.35; Ru 2.39 -2.99 2.29; Ni 1.36 -1.62 -4.05; Ni -4.34 -1.50 -0.15; Ni -1.50 -1.63 -4.05; Ru -1.40 1.00 4.34; Ni 4.22 0.44 -1.97; Al -2.99 -3.66 0.05; Ni -4.36 0.45 -1.98; Al 2.77 0.41 -4.00; Ni 1.36 2.44 -4.07; Al -2.91 0.41 -3.98; Ru -1.42 -1.71 4.43; Ni -1.50 2.44 -4.07; Ru 0.89 2.32 4.37; Ni -4.41 2.46 0.01; Ni 4.42 2.45 0.02; Ni 1.38 4.47 -1.98; Ru -4.45 0.98 2.26; Al 2.83 4.28 0.04; Ru -4.46 -1.75 2.28; Ru 4.69 1.01 2.27; Ru 0.86 -3.08 4.35; Al -0.07 -3.65 -4.05; Ru 3.16 0.98 4.38; Ru 4.77 -1.72 2.26; Ru 3.20 -1.71 4.38; Al 5.72 0.40 0.06; Ru -3.70 -0.38 4.37; Ni -4.35 -3.64 -2.00; Ni 4.22 -1.62 -4.04; Ni -4.36 -1.61 -4.04; Al -2.93 -3.65 -4.03; Al 5.63 -1.60 -1.99; Ni 1.36 0.39 -6.04; Ru -3.72 2.33 4.39; Ni -1.51 0.39 -6.03; Al -0.08 -1.64 -6.06; Ni 4.20 2.42 -4.02; Ru 4.68 3.66 2.28; Ru -1.41 -4.43 4.36; Ni -4.35 2.42 -3.99; Ni 4.21 4.45 -1.99; Ru -3.69 -3.06 4.38; Al 5.66 2.45 -2.04; Al -0.07 2.41 -6.07; Ru 3.16 3.69 4.37; Ru 0.13 0.99 6.51; Al 2.79 4.45 -4.03; Ru -4.44 -4.41 2.28; Ru 0.12 -1.71 6.46; Al 2.79 -1.64 -6.06; Ru -2.15 -0.36 6.52; Al -2.94 -1.64 -6.06; Al 5.65 0.40 -4.02; Ru 2.41 -0.37 6.51; Ru 5.46 -0.37 4.38; Al 2.80 2.41 -6.06; Al -2.95 2.41 -6.05; Ru -2.19 2.33 6.47; Ni 1.36 -3.66 -6.08; Ni -1.51 -3.66 -6.08; Al 5.64 4.57 0.08; Ru 2.42 2.34 6.48; Ru 5.46 2.34 4.36; Ni 4.22 0.38 -6.05; Ni -4.37 0.38 -6.04; Ru 0.13 3.67 6.52; Ru -2.16 -3.07 6.52; Ru 2.41 -3.06 6.51; Ru -4.45 0.98 6.50; Ru 4.70 0.99 6.50; Al -0.08 0.36 -8.08; Ru -4.48 -1.72 6.52; Ru 4.71 -1.72 6.52; Al 5.65 4.46 -4.02; Ni -4.37 -3.66 -6.05; Ni 1.34 -1.66 -8.07; Ni -1.50 -1.66 -8.07; Al 5.66 -1.64 -6.05; Ni 1.36 2.39 -8.08; Ni -1.52 2.39 -8.07; Al 2.78 0.37 -8.09; Al -2.93 0.37 -8.08; Ni 4.22 4.44 -6.06; Al 5.64 2.41 -6.05; Ru 5.46 5.03 4.39; Ru 0.84 -0.39 8.59; Ru -1.41 1.07 8.60; Ru 4.70 3.68 6.51; Al -0.08 -3.69 -8.10; Ru -1.41 -1.71 8.73; Ru 0.93 2.34 8.65; Ru -4.45 -4.41 6.50; Ru 0.84 -3.03 8.59; Ru 3.14 0.98 8.61; Ni 4.22 -1.66 -8.07; Ni -4.38 -1.66 -8.07; Ru 3.18 -1.71 8.60; Ru -3.67 -0.43 8.60; Al -2.94 -3.69 -8.09; Ru -1.41 3.61 8.60; Ni 4.21 2.39 -8.11; Al 2.78 4.41 -8.10; Ru -3.77 2.34 8.68; Ru -3.67 -2.99 8.60; Al 5.65 0.36 -8.08; Ru 3.14 3.69 8.61; Ni 1.34 0.32 -10.15; Ni -1.51 0.33 -10.15; Al -0.08 -1.69 -10.14; Al -0.09 2.37 -10.06; Ru -5.98 1.01 8.61; Al 2.77 -1.68 -10.06; Al -2.93 -1.68 -10.05; Ru -6.05 -1.71 8.63; Al 2.75 2.36 -10.16; Al 5.65 4.41 -8.08; Al -2.93 2.36 -10.14; Ni -4.36 -5.71 -8.09; Ni 1.35 -3.70 -10.16; Al -1.36 0.09 10.82; Ni -1.52 -3.70 -10.16; Al 1.54 0.45 10.81; Ni 4.21 0.36 -10.12; Ni 0.32 -1.71 10.83; Ni -4.37 0.36 -10.12; Ni -0.15 2.34 10.88; Ru -5.98 -4.43 8.61; Ni -3.03 -1.71 10.85; Ni -2.60 2.34 10.88; Al -1.36 -3.51 10.82; Ni 3.04 2.34 10.86; Ni 2.91 -1.71 11.04; Al -4.26 0.47 10.82; Ni -4.37 -3.73 -10.12; Al 4.37 0.33 10.81; Al 5.64 -1.69 -10.08; Al 1.54 4.23 10.81; Ni 4.20 4.36 -10.12; Al 5.65 2.36 -10.10; Al -4.26 -3.89 10.82; Al 4.37 4.35 10.81; Ni -5.58 -1.71 11.02; Ni -5.77 -5.76 10.86"}, "run_times": ["relaxations with the learned potential PET-MAD, which propose the guest's sites, 3 runs (128 to 172 atoms): 72 to 422 s each on 16 vCPUs (AMD EPYC, Intel Xeon).", "r²SCAN relaxation, 15 runs (128 to 172 atoms): 86 to 2,477 s each on 8 vCPUs (AMD EPYC, Intel Xeon).", "r²SCAN single point, with a search for lower electronic states, in the DFT code, 2 runs (128 to 172 atoms): 30 to 83 s each on one H200.", "r²SCAN single point, with a search for lower electronic states, in the DFT code, 8 runs (128 to 172 atoms): 279 to 3,460 s each on 16 vCPUs (AMD EPYC, AMD EPYC 9755, Intel Xeon, Intel Xeon Platinum 8259CL).", "PBEsol stresses of the perfect crystal, for its lattice, in the DFT code (2 atoms): 5 s on 16 vCPUs (AMD EPYC).", "PBEsol single point, with a search for lower electronic states, in the DFT code, 4 runs (128 to 172 atoms): 56 to 765 s each on 16 vCPUs (AMD EPYC).", "RPBE stresses of the perfect crystal, for its lattice, in the DFT code (2 atoms): 7 s on 16 vCPUs (AMD EPYC).", "RPBE single point, with a search for lower electronic states, in the DFT code, 4 runs (128 to 172 atoms): 67 to 796 s each on 16 vCPUs (AMD EPYC).", "PBEsol single point, with a search for lower electronic states, in the DFT code (172 atoms): 24 s on one H200.", "RPBE single point, with a search for lower electronic states, in the DFT code (172 atoms): 24 s on one H200.", "r²SCAN relaxation (172 atoms): 15 s on one H200.", "r²SCAN relaxation, 4 runs (172 atoms): 286 to 849 s each on 16 vCPUs (AMD EPYC, Intel Xeon).", "r²SCAN relaxation, 2 runs (172 atoms): 14 to 17 s each on one H100.", "r²SCAN single point, with a search for lower electronic states, in the DFT code, 2 runs (172 atoms): 87 to 90 s each on one H100.", "r²SCAN single point, with a search for lower electronic states, in the DFT code, in which at least one calculation stopped for want of memory: 244 s on 16 vCPUs (AMD EPYC).", "r²SCAN single point, with a search for lower electronic states, in the DFT code (172 atoms): 842 s on 32 vCPUs (AMD EPYC).", "PBEsol single point, with a search for lower electronic states, in the DFT code, 2 runs (172 atoms): 38 to 43 s each on one H100.", "RPBE single point, with a search for lower electronic states, in the DFT code, 2 runs (172 atoms): 35 to 37 s each on one H100."]}